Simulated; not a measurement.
{"formula": "Ca4ZnIn", "space_group": "C2/c", "property": "Bader charges", "method": {"name": "r²SCAN, with Bader's analysis of the density", "program": "our DFT code", "known_error": "In our tests on over 100 crystals, our DFT code's and VASP's mean charges of an element differed by 0.01 e in the median, and by about 0.3 e at most, in perchlorates, where our DFT code's match a calculation with all the electrons."}, "notes": ["Sites are numbered by element in the order of the structure's list, and are given only where an element's atoms differ by 0.05 e or more.", "A Bader charge is not an oxidation state: in a salt it's usually smaller, and in an alloy it also counts how the atoms share the space.", "Our own script averages the atoms' charges, and gives any maximum of the density on a bond between two like atoms of a non-metal or metalloid to those atoms.", "Electrons between the atoms, as in an electride, count as an atom's unless the density has a maximum there."], "structure": {"cell": {"a": 9.436, "b": 14.392, "c": 5.942, "beta": 109.52}, "sites": [["Ca", "8f", 0.1192, 0.1749, 0.0633], ["Ca", "8f", 0.1949, 0.4269, 0.346], ["Zn", "4e", 0, 0.0011, 0.25], ["In", "4e", 0, 0.6328, 0.25]], "relaxed_in": "r²SCAN", "starting_structure": "a calculated one from the Alexandria database"}, "values": {"mean_charges_e": {"Ca": 1.21, "Zn": -1.89, "In": -2.94}, "charges_of_unlike_sites_e": {"Ca1": 1.18, "Ca2": 1.23}, "mean_basin_volumes_Å3": {"Ca": 19.2, "Zn": 42.5, "In": 70.8}}, "ground_state": {"method": "r²SCAN", "program": "our DFT code", "energy_above_hull_meV_per_atom": 60, "magnetic_order": "none"}, "run_times": {"this_property": ["Our DFT code, r²SCAN single point with Bader charges (12 atoms, 270 k-points): 20 s on 16 vCPUs (AMD EPYC)."]}}